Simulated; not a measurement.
{"formula": "Pr2Zn17", "space_group": "R-3m", "property": "plasma frequency and Fermi velocity", "method": {"name": "r²SCAN", "program": "Our DFT code and BoltzTraP2 26.3.1", "known_error": "In our tests on 28 metals, its plasma frequencies missed the measured ones by 13% in the median and were mostly too high, most of all in the magnets Fe and FeSn, at 1.7 and 2.6 times the measured."}, "notes": ["BoltzTraP2 interpolated the bands from 1572 irreducible k-points. The sums over the Fermi surface are at 300 K, without spin–orbit coupling. The plasma frequency is Drude's, unscreened. All electrons are taken to have one mean free path λ, which isn't calculated. Correlations that make electrons heavier are left out.", "The remaining notes are on the crystal's structure and ground state.", "Pr is calculated as trivalent, with its 4f electrons held in the core, so their moment and levels are left out. Its PAW file is pslibrary's, regenerated with an added f projector that was set by agreement with VASP."], "structure": {"cell": {"a": 8.961, "c": 13.114}, "sites": [["Pr", "6c", 0, 0, 0.3358], ["Zn", "6c", 0, 0, 0.098], ["Zn", "9d", 0.5, 0, 0.5], ["Zn", "18f", 0.2906, 0, 0], ["Zn", "18h", 0.1635, 0.8365, 0.4884]], "relaxed_in": "r²SCAN", "starting_structure": "a measured one from the Crystallography Open Database"}, "values": {"plasma_frequency_eV": 4.14, "rms_fermi_velocity_1e5_m_per_s": 7.27, "resistivity_times_mean_free_path_1e-16_ohm_m2": 21.6, "lowest_plasma_frequency_eV": 4.09, "highest_plasma_frequency_eV": 4.26, "resistivity_times_mean_free_path_along_best_axis_1e-16_ohm_m2": 21.0, "resistivity_times_mean_free_path_along_worst_axis_1e-16_ohm_m2": 22.0}, "ground_state": {"method": "r²SCAN", "program": "our DFT code", "energy_above_hull_meV_per_atom": 0, "magnetic_order_without_4f_moments": "none"}, "notes_on_the_results": {"notes": ["The plasma frequency is 4.09 eV in the ab plane and 4.26 along c, with a root mean square of 4.14. On their own k-mesh, these sums have 0.20 states per eV and atom at the Fermi level.", "The resistivity times λ is 22.0 × 10⁻¹⁶ Ω m² in the ab plane and 21.0 along c, with a harmonic mean of 21.6."]}, "run_times": {"this_property": ["Our DFT code, r²SCAN single point with band energies, 9 runs (19 atoms, 175 k-points): from 17 s (bands at 98 k-points) to 1.9 min (bands at 1,572 k-points) on 16 vCPUs (AMD EPYC), summing to 6.6 min.", "BoltzTraP2, band interpolation and Boltzmann transport, 5 runs (19 atoms, 6 bands): from 4 s (44 irreducible k-points) to 24 s (1,572 irreducible k-points) on 4 vCPUs (AMD EPYC), summing to 48 s.", "Together these used 1.8 vCPU-hours."]}}